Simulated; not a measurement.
{"formula": "C13H15IO4", "space_group": "P1", "property": "Bader charges", "method": {"name": "r²SCAN+rVV10, with Bader's analysis of the density", "program": "our DFT code", "known_error": "In our tests on over 100 crystals, our DFT code's and VASP's mean charges of an element differed by 0.01 e in the median, and by about 0.3 e at most, in perchlorates, where our DFT code's match a calculation with all the electrons."}, "notes": ["Sites are numbered by element in the order of the structure's list, and are given only where an element's atoms differ by 0.05 e or more.", "A Bader charge is not an oxidation state: in a salt it's usually smaller, and in an alloy it also counts how the atoms share the space.", "Our own script averages the atoms' charges, and gives any maximum of the density on a bond between two like atoms of a non-metal or metalloid to those atoms.", "The values leave out spin–orbit coupling.", "The remaining notes are on the crystal's structure and ground state.", "In a crystal of molecules, the gap in r²SCAN+rVV10 was typically 35 to 45% narrower than by G₀W₀ in our tests."], "values": {"mean_charges_e": {"C": 0.23, "H": 0.1, "O": -1.12, "I": 0.04}, "charges_of_unlike_sites_e": {"C1": 0.5, "C2": 0.41, "C3": 0.46, "C4": 1.02, "C5": -0.05, "C6": -0.05, "C7": -0.06, "C8": -0.05, "C9": 0.54, "C10": -0.17, "C11": -0.05, "C12": 0.41, "C13": 0.53, "C14": 1.02, "C15": -0.03, "C16": 0.47, "C17": 0.5, "C18": -0.05, "C19": -0.05, "C20": -0.17, "C21": 0.55, "C22": -0.06, "C23": -0.04, "C24": 0.54, "C25": -0.05, "C26": -0.03, "H1": 0.05, "H2": 0.08, "H3": 0.03, "H4": 0.03, "H5": 0.07, "H6": 0.04, "H7": 0.06, "H8": 0.07, "H9": 0.06, "H10": 0.06, "H11": 0.03, "H12": 0.06, "H13": 0.07, "H14": 0.08, "H15": 0.07, "H16": 0.62, "H17": 0.07, "H18": 0.03, "H19": 0.05, "H20": 0.04, "H21": 0.03, "H22": 0.06, "H23": 0.07, "H24": 0.08, "H25": 0.06, "H26": 0.03, "H27": 0.62, "H28": 0.07, "H29": 0.06, "H30": 0.07, "O1": -1.1, "O2": -1.09, "O3": -1.13, "O4": -1.08, "O5": -1.1, "O6": -1.18, "O7": -1.13, "O8": -1.17}, "mean_basin_volumes_Å3": {"C": 8.9, "H": 6.1, "O": 13.6, "I": 45.7}}, "structure": {"cell": {"a": 6.036, "b": 7.458, "c": 13.874, "alpha": 91.68, "beta": 92.7, "gamma": 91.1}, "sites": [["C", "1a", 0, 0, 0], ["C", "1a", -0.0093, 0.1224, 0.4679], ["C", "1a", 0.0565, 0.2425, 0.3865], ["C", "1a", 0.0777, 0.415, 0.5191], ["C", "1a", 0.1404, 0.7848, 0.2392], ["C", "1a", 0.1591, 0.8501, 0.147], ["C", "1a", 0.2344, 0.4733, 0.0081], ["C", "1a", 0.2755, 0.4072, 0.0997], ["C", "1a", 0.3032, 0.2469, 0.369], ["C", "1a", 0.3308, 0.4349, 0.526], ["C", "1a", 0.4025, 0.5598, 0.961], ["C", "1a", 0.3982, 0.2378, 0.7906], ["C", "1a", 0.4433, 0.2953, 0.4625], ["C", "1a", 0.4605, 0.9466, 0.7383], ["C", "1a", 0.485, 0.4289, 0.1459], ["C", "1a", 0.4905, 0.1196, 0.8704], ["C", "1a", 0.5282, 0.3649, 0.2468], ["C", "1a", 0.6127, 0.579, 0.0061], ["C", "1a", 0.6536, 0.5144, 0.0982], ["C", "1a", 0.7096, 0.936, 0.723], ["C", "1a", 0.7421, 0.1187, 0.882], ["C", "1a", 0.7678, 0.8919, 0.2419], ["C", "1a", 0.7867, 0.9583, 0.15], ["C", "1a", 0.8486, 0.0747, 0.7855], ["C", "1a", 0.9441, 0.8043, 0.2868], ["C", "1a", 0.9818, 0.9361, 0.1013], ["H", "1a", 0.0147, 0.0222, 0.8007], ["H", "1a", -0.0041, 0.5173, 0.5617], ["H", "1a", 0.0629, 0.1393, 0.0013], ["H", "1a", 0.0689, 0.4612, 0.974], ["H", "1a", 0.0967, 0.0071, 0.4768], ["H", "1a", 0.1177, 0.9171, 0.9614], ["H", "1a", 0.1437, 0.3437, 0.1377], ["H", "1a", 0.2753, 0.7119, 0.2727], ["H", "1a", 0.2309, 0.2819, 0.8042], ["H", "1a", 0.3097, 0.8278, 0.1089], ["H", "1a", 0.3529, 0.1129, 0.3439], ["H", "1a", 0.3697, 0.6164, 0.8908], ["H", "1a", 0.3935, 0.4274, 0.6008], ["H", "1a", 0.3645, 0.8406, 0.6987], ["H", "1a", 0.4205, 0.1461, 0.9402], ["H", "1a", 0.4407, 0.1501, 0.5806], ["H", "1a", 0.5059, 0.3521, 0.7773], ["H", "1a", 0.5857, 0.2259, 0.2447], ["H", "1a", 0.6053, 0.3482, 0.4431], ["H", "1a", 0.6596, 0.4484, 0.2841], ["H", "1a", 0.6127, 0.9048, 0.2779], ["H", "1a", 0.6476, 0.0222, 0.1137], ["H", "1a", 0.7417, 0.6511, 0.9708], ["H", "1a", 0.74, 0.9515, 0.6468], ["H", "1a", 0.8156, 0.5367, 0.1345], ["H", "1a", 0.8038, 0.2527, 0.907], ["H", "1a", 0.9229, 0.2189, 0.6734], ["H", "1a", 0.8165, 0.0805, 0.4604], ["H", "1a", 0.9281, 0.7474, 0.3572], ["H", "1a", 0.9617, 0.2153, 0.3187], ["O", "1a", -0.0044, 0.4166, 0.4233], ["O", "1a", 0.0199, 0.2407, 0.5525], ["O", "1a", 0.3283, 0.3731, 0.2964], ["O", "1a", 0.3852, 0.1174, 0.7066], ["O", "1a", 0.4149, 0.9438, 0.8359], ["O", "1a", 0.4752, 0.1335, 0.513], ["O", "1a", 0.7866, 0.9901, 0.9524], ["O", "1a", 0.8621, 0.2391, 0.7367], ["I", "1a", 0.4228, 0.7073, 0.4903], ["I", "1a", 0.8159, 0.6637, 0.7489]], "relaxed_in": "r²SCAN+rVV10", "starting_structure": "a measured one from the Crystallography Open Database"}, "ground_state": {"method": "r²SCAN+rVV10", "program": "our DFT code", "energy_above_hull_meV_per_atom": 235, "magnetic_order": "none"}, "run_times": {"this_property": ["Our DFT code, r²SCAN+rVV10 single point with Bader charges (66 atoms, 60 k-points): 91 s on 16 vCPUs (Intel Xeon)."]}}